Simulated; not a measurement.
{"formula": "NiGa4", "space_group": "Im-3m", "property": "orbital make-up of the electronic states", "method": {"name": "r²SCAN, with Löwdin's projections of the states", "program": "our DFT code", "known_error": "In our tests on 61 crystals, our DFT code and VASP agreed within 0.05 eV on a centre and 1 point on a share nine times in ten, but another choice of orbitals often changes a share by 10 to 60% of itself, and typically moves a centre by 0.1 eV, or by 0.3 for an early metal's d and 0.7 for a metal's p."}, "notes": ["Our DFT code projects the states on free atoms' orbitals, made orthogonal by Löwdin's method, and our own script averages over energy, so counts and shares are approximate.", "A shell's centre is the mean energy of the middle 80% of its filled states, over all its element's atoms, and its marks are the means around their 10% and 90% points. Its count includes its share of the bonds, so a formally empty shell has one too.", "Energies are from the Fermi level, and states are counted down to −12 eV, or −17 for Ga 4s and Ga 4p. A shell may have gaps between its marks, so its centre is a mean and needn't be a level. Weight in a distant band can pull a mark far out, and the centre too.", "Densities of states are of both spins, and are converged to about 5%, except beside narrow peaks and in dips. Those at the Fermi level are averaged over about 0.1 eV, so beside a steep edge they take in its tail.", "The rest of the states lies in shells that aren't named, such as most elements' outer s, or in no orbital, as between the atoms. Most metals' empty p shells aren't projected on, so their neighbours' counts and shares take in part of that weight."], "caution": "The crystal's structure or ground state is in some doubt; see the notes after the results.", "values": {"filled_shells": {"Ni 3d": {"electrons_per_atom": 8.8, "centre_eV": -2.82, "lower_mark_eV": -4.1, "upper_mark_eV": -0.9}, "Ga 4s": {"electrons_per_atom": 1.1, "centre_eV": -6.58, "lower_mark_eV": -10.0, "upper_mark_eV": -2.5}, "Ga 4p": {"electrons_per_atom": 2.0, "centre_eV": -3.89, "lower_mark_eV": -8.8, "upper_mark_eV": -0.5}}, "states_at_the_fermi_level_per_eV_per_atom": 0.45, "mean_states_per_eV_per_atom_in_ranges_from_the_fermi_level": {"−1.5 to 0 eV": 0.53, "−0.3 to 0 eV": 0.44, "0 to 0.3 eV": 0.43, "0 to 1.5 eV": 0.37}, "shares_at_the_fermi_level_percent": {"Ga 4p": 63, "Ni 3d": 23, "Ga 4s": 12, "the rest": 3}, "states_at_the_fermi_level_per_eV_per_atom_of_its_element": {"Ni 3d": 0.51, "Ga 4s": 0.066, "Ga 4p": 0.35}}, "structure": {"cell": {"a": 5.526}, "sites": [["Ni", "2a", 0, 0, 0], ["Ga", "8c", 0.25, 0.25, 0.25]], "relaxed_in": "r²SCAN", "starting_structure": "a calculated one from the Alexandria database"}, "ground_state": {"method": "r²SCAN", "program": "our DFT code", "energy_above_hull_meV_per_atom": 119, "magnetic_order": "none"}, "notes_on_the_results": {"notes": ["Within 1.5 eV of the Fermi level the density of states, per eV and atom and averaged over about 0.1 eV, is highest (0.88) at −0.85 eV. It stays above half of that from −1.03 to −0.12 eV. Within 1.5 eV of the Fermi level it is lowest (0.16) at the lower end of that range.", "The remaining notes are on the crystal's structure and ground state.", "The crystal's relaxation moved far from the starting structure.", "The crystal's relaxation began in space group I-42m with 5 atoms in the primitive cell, and ended within 0.03 Å of the higher symmetry of space group Im-3m."]}, "run_times": {"this_property": ["Our DFT code, r²SCAN single point with density of states (5 atoms, 9×9×9 k-mesh, 17×17×17 k-mesh for the density of states): 93 s on 4 vCPUs (Intel Xeon)."]}}